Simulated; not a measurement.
{"formula": "C7H7AsO4", "space_group": "P2_1/c", "property": "electric field gradients and quadrupole couplings", "method": {"name": "r²SCAN+rVV10", "program": "dft", "known_error": "In our tests on 74 crystals, 83 quadrupole couplings of various elements lay typically 10% from the measured ones, and within 25% four times in five, though small ones can be far off."}, "notes": ["The gradients are for atoms at rest. Vzz is the tensor's principal value of largest size. A coupling is the size of eQVzz/h, for the isotope's tabulated quadrupole moment Q (Stone, IAEA, INDC(NDS)-0833, 2021). A site's number counts its element's sites in the structure's order.", "Our tests had no ²H. Where water or a CH₃, NH₃ or NH₄ group turns, a measured coupling is an average, and can be far smaller.", "The remaining notes are on the crystal's structure and ground state.", "In a crystal of molecules, the gap in r²SCAN+rVV10 was typically 35 to 45% narrower than by G₀W₀ in our tests."], "caution": "Some of these results are doubtful; see the notes after them.", "values": {"sites": {"C1": {"Vzz_1e21_V_per_m2": 3.26, "asymmetry": 0.18}, "C2": {"Vzz_1e21_V_per_m2": 3.5, "asymmetry": 0.05}, "C3": {"Vzz_1e21_V_per_m2": 2.63, "asymmetry": 0.52}, "C4": {"Vzz_1e21_V_per_m2": 3.24, "asymmetry": 0.04}, "C5": {"Vzz_1e21_V_per_m2": 3.68, "asymmetry": 0.78}, "C6": {"Vzz_1e21_V_per_m2": 3.58, "asymmetry": 0.15}, "C7": {"Vzz_1e21_V_per_m2": 2.14, "asymmetry": 0.6}, "H1": {"Vzz_1e21_V_per_m2": 2.7, "asymmetry": 0.13, "isotope": "2H", "quadrupole_coupling_size_MHz": 0.187, "highest_NQR_line_MHz": 0.146}, "H2": {"Vzz_1e21_V_per_m2": 2.87, "asymmetry": 0.05, "isotope": "2H", "quadrupole_coupling_size_MHz": 0.198, "highest_NQR_line_MHz": 0.151}, "H3": {"Vzz_1e21_V_per_m2": 2.87, "asymmetry": 0.04, "isotope": "2H", "quadrupole_coupling_size_MHz": 0.198, "highest_NQR_line_MHz": 0.151}, "H4": {"Vzz_1e21_V_per_m2": 2.77, "asymmetry": 0.04, "isotope": "2H", "quadrupole_coupling_size_MHz": 0.191, "highest_NQR_line_MHz": 0.146}, "H5": {"Vzz_1e21_V_per_m2": 3.69, "asymmetry": 0.09, "isotope": "2H", "quadrupole_coupling_size_MHz": 0.255, "highest_NQR_line_MHz": 0.197}, "H6": {"Vzz_1e21_V_per_m2": 3.13, "asymmetry": 0.13, "isotope": "2H", "quadrupole_coupling_size_MHz": 0.216, "highest_NQR_line_MHz": 0.169}, "H7": {"Vzz_1e21_V_per_m2": 2.81, "asymmetry": 0.05, "isotope": "2H", "quadrupole_coupling_size_MHz": 0.195, "highest_NQR_line_MHz": 0.148}, "As": {"Vzz_1e21_V_per_m2": -41.0, "asymmetry": 0.72, "Vzz_axis": "at 70° to its shortest bond (to O)", "isotope": "75As", "quadrupole_coupling_size_MHz": 308, "highest_NQR_line_MHz": 167}, "O1": {"Vzz_1e21_V_per_m2": -12.1, "asymmetry": 0.87, "isotope": "17O", "quadrupole_coupling_size_MHz": 7.5, "highest_NQR_line_MHz": 2.03}, "O2": {"Vzz_1e21_V_per_m2": -12.9, "asymmetry": 0.38, "isotope": "17O", "quadrupole_coupling_size_MHz": 8.0, "highest_NQR_line_MHz": 2.34}, "O3": {"Vzz_1e21_V_per_m2": -11.8, "asymmetry": 0.83, "isotope": "17O", "quadrupole_coupling_size_MHz": 7.28, "highest_NQR_line_MHz": 1.98}, "O4": {"Vzz_1e21_V_per_m2": 10.7, "asymmetry": 0.14, "isotope": "17O", "quadrupole_coupling_size_MHz": 6.65, "highest_NQR_line_MHz": 1.99}}}, "structure": {"cell": {"a": 4.973, "b": 15.369, "c": 10.689, "beta": 113.45}, "sites": [["C", "4e", 0.0272, 0.002, 0.3415], ["C", "4e", 0.1034, 0.0797, 0.6725], ["C", "4e", 0.1374, 0.5705, 0.2358], ["C", "4e", 0.3921, 0.0934, 0.7634], ["C", "4e", 0.414, 0.1334, 0.0974], ["C", "4e", 0.4433, 0.5251, 0.6583], ["C", "4e", 0.4268, 0.5566, 0.3268], ["H", "4e", 0.0159, 0.7185, 0.5606], ["H", "4e", -0.0214, 0.1331, 0.6101], ["H", "4e", 0.2516, 0.0116, 0.4127], ["H", "4e", 0.218, 0.5344, 0.5876], ["H", "4e", 0.4354, 0.1949, 0.5152], ["H", "4e", 0.4118, 0.6809, 0.0821], ["H", "4e", 0.4886, 0.1577, 0.7731], ["As", "4e", 0.0179, 0.6913, 0.2371], ["O", "4e", 0.1215, 0.7268, 0.1034], ["O", "4e", 0.1564, 0.1313, 0.0146], ["O", "4e", 0.4287, 0.1571, 0.4407], ["O", "4e", 0.4318, 0.7056, 0.3729]], "relaxed_in": "r²SCAN+rVV10", "starting_structure": "a measured one from the Crystallography Open Database"}, "ground_state": {"method": "r²SCAN+rVV10", "program": "dft", "energy_above_hull_meV_per_atom": 171, "magnetic_order": "none"}, "notes_on_the_results": {"notes": ["By Löwdin's projections, As's p orbital along the axis of Vzz holds 1.13 electrons, and the two across it 0.59 each on average. These counts move charge from anions to cations, so they compare only between sites with like neighbours, and to about 0.03 electron. In our tests such counts followed large changes of a gradient, but not always those of about 10%.", "Where the asymmetry is near 1, Vzz's sign and axis say little.", "The remaining notes are on the crystal's structure and ground state.", "Its volume ends 7% smaller than in the measured structure from which it began. The calculation leaves out thermal and zero-point expansion."]}, "run_times": {"this_property": ["r²SCAN+rVV10 single point with electric field gradients (76 atoms, 56 k-points): 32 s on 16 vCPUs (Intel Xeon).", "r²SCAN+rVV10 single point (76 atoms, 56 k-points): 53 s on 16 vCPUs (Intel Xeon).", "Together these used 23 vCPU-minutes."]}}